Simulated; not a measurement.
{"formula": "MgGaAl", "space_group": "Pnma", "property": "optical response and colour of a metal", "method": {"name": "r²SCAN", "program": "dft", "known_error": "In our tests on 21 metals, its reflectance near 633 nm missed the measured one by 4 percentage points in the median, but by 19 to 28 in copper, TiN and AuAl₂, and in an earlier test by 38 in VN."}, "notes": ["The spectrum is that of independent particles, without local fields or spin–orbit coupling. The free electrons' damping isn't calculated, but taken as 0.1 eV. The transitions between bands are smeared by 0.1 eV, and their lifetimes, which would smooth peaks and dips, are left out.", "A reflectance is a flat surface's at normal incidence, and the colour is that of its mirror reflection in daylight. They and ε are means over polarisations. The film is free-standing and has that mean ε, and the sunlight is AM1.5G. The sphere is far smaller than the wavelength, and a value for a range is a mean over photon energy.", "The lowest plasmon is taken as the first energy at which ε₁ rises through zero with an ε₂ under 2, or under 5 if that zero is sharp. The strongest peak of energy loss can lie far higher. Over 8 eV ε₁ often grazes zero, so the plasmon can be many eV wide, and another zero could have counted. Its energy hasn't been tested against measurement."], "values": {"unscreened_plasma_energy_of_free_electrons_eV": 5.18, "least_unscreened_plasma_energy_over_polarisations_eV": 4.14, "polarisation_of_plasmon_and_onset": "along b", "lowest_plasmon_eV": 14.11, "interband_onset_eV": null, "reflectance_percent": {"450 nm": 76, "550 nm": 73, "633 nm": 66, "650 nm": 65}, "permittivity_at_633_nm": {"ε1": 0.48, "ε2": 48}, "interband_ε2": {"0.5 eV": 50, "0.75 eV": 42, "1 eV": 43, "1.25 eV": 48, "1.5 eV": 47, "2 eV": 47, "3 eV": 19, "5 eV": 3.2}, "colour_CIELAB": {"L*": 88, "a*": -4, "b*": -3, "C*": 5}, "sunlight_absorbed_by_an_opaque_piece_percent": 31, "daylight_through_a_10_nm_film_percent": 7, "width_of_hyperbolic_range_eV": 0.0, "absorption_of_a_small_sphere_in_water_um2_per_um3": {"400 to 700 nm": 6.0, "700 to 1350 nm": 3.2}, "mean_interband_ε2_from_800_to_2500_nm": 45}, "structure": {"cell": {"a": 6.94, "b": 4.051, "c": 7.8}, "sites": [["Mg", "4c", 0.0338, 0.25, 0.1659], ["Ga", "4c", 0.2599, 0.25, 0.8704], ["Al", "4c", 0.1361, 0.25, 0.5578]], "relaxed_in": "r²SCAN", "starting_structure": "a calculated one from the Alexandria database"}, "ground_state": {"method": "r²SCAN", "program": "dft", "energy_above_hull_meV_per_atom": 0, "magnetic_order": "none"}, "notes_on_the_results": {"notes": ["The free electrons' plasma energy is 5.18 eV (4.1 along a, 6.4 along b and 4.7 along c). The plasmon is given for light polarised along b, where the crystal conducts best. That polarisation's ε₁ first rises through zero at 1.24 eV, but with an ε₂ of 27 that is too damped to count as a plasmon. The lowest zero that is sharp, or has little loss, is the plasmon at 14.11 eV.", "Up to 8 eV, the mean ε₂ of the transitions between bands has a local peak of 53 at 2.2 eV. For light polarised along b, the ε₂ of the transitions between bands is already over 1 at 0.3 eV, the lowest energy that is looked at, so no onset is given. A clear window, in which it stays under 1 just above the plasmon, is looked for only where the plasmon lies under 5 eV.", "At 633 nm, by axis, ε is −5.3 + 63i along a, 13 + 31i along b and −6.6 + 49i along c. Depending on the polarisation, it reflects 71% along a, 56% along b and 69% along c, a contrast of 15 points.", "The absorption of a small sphere of it in water has no strong, clear peak between 0.5 and 5 eV, but rises to 52 μm² per μm³ by 5 eV. The sphere's plasmon needs ε₁ near −3.5 and a small ε₂.", "From 1.37 eV to 2.28 eV, ε₁ is negative for one polarisation and positive for another, and that is the widest of several such stretches. But to count as hyperbolic it has to be larger in size than ε₂ in both, and no such range is 0.05 eV wide. Within that stretch it comes nearest at 2.19 eV, where ε is −23 + 55i along a, 23 + 57i along b and −18 + 45i along c."]}, "run_times": {"this_property": ["r²SCAN single point with independent-particle optics (12 atoms, 280 k-points, 65 empty bands): 27 min on 4 vCPUs (AMD EPYC)."]}}